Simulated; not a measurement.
{"film": "amorphous In–Ga oxide (In:Ga = 3:1)", "defect": "one H in an oxygen vacancy", "method": "Plane-wave PAW DFT in VASP 6.6.1, with the potentials In_d, Ga_d_GW, Zn, O and H, at 450 eV, in a periodic amorphous cell of about 72 metal atoms, made self-consistent at the one k-point (¼, ¼, ¼). Each run begins with a rough one in PBEsol, which in a charged cell gives a BRMIX warning, as it starts from neutral atoms. Every run is a single point at a structure that r²SCAN relaxed in our DFT code, in a cell that a learned potential had quenched. A defect's structure is a minimum from a search about one site. It needn't be the lowest there, nor its charge the stable one. The cell has one defect for about 100 O, and a uniform background cancels any charge. Its O are matched to the perfect film's by the least movement, which also names any vacant site, and a distance from the defect is from the nearest of that site and its H. r²SCAN and LAK are meta-GGAs, and HSE06 is a screened hybrid. A shift is a core electron's binding energy, as XPS sees it, less its element's mean in the perfect cell. An initial-state shift has no hole, and is that of the depth of r²SCAN's 1s level, for the metals too. A shift with the hole comes from the cost in total energy of taking an electron from one atom's O 1s, In 3d, Ga 2p or Zn 2p shell and out of the cell, while the valence electrons relax, without spin, and the atoms and the other core electrons are held. That cost less the 1s level's depth is set against its mean over eight O, or two atoms of that metal, drawn at random from the perfect cell, and the difference is added to the initial-state shift. A defect's cell is aligned with the perfect one on the levels of the half of the atoms that lie furthest from the defect. The atoms described are any hydroxyl's O, the nearest metal to any H on metal and, where electrons are trapped, the nearby metal or pair of metals whose spheres gain most s electrons in r²SCAN. Beside an H, those must also match the metals that hold the electrons in our DFT code. If that leaves no O or no metal, the most changed one is added, which is that within 4 Å whose 1s level the defect moves most, up or down. In, Ga and Zn count as bonded to O within 2.65, 2.35 and 2.5 Å, and to H within 2.45, 2.2 and 2.25, and H to O within 1.3.", "film's_making": "The film is modelled by 8 cubic, periodic and stoichiometric cells of 180 atoms, with no surface and no hydrogen of their own. A learned potential cooled each from a melt, at 10 K/ps from 1,900 to 700 K, at no pressure. r²SCAN relaxed the cells to zero pressure, though a cube keeps a shear stress of about 1 GPa, and aged them: it put a vacancy (neutral, and +2) or a proton at each O, or a hydride beside each metal atom, relaxed, undid that and relaxed again, and kept any form that was over 0.04 eV lower with no O–O or metal–metal bond. A wider search can still find lower ones. A sputtered or ALD film isn't made so, and its structure may differ.", "known_errors": "An initial-state shift can have the wrong sign beside a defect: in our first 450 or so defects, r²SCAN's hole added 0.4 to 1.0 eV at a hydroxyl, and took 0.3 to 1.0 eV from a metal with trapped electrons, 0.2 ± 0.1 from a hydride's metal and 0.1 ± 0.2 from an O beside a vacancy. Beside a charged defect that was alone, with no free carriers, the shifts would be roughly 0.2 eV higher for each positive charge and lower for each negative one, which can be 100% of them, and that isn't added. The few drawn atoms leave the zero of the shifts with a hole unsure by about 0.04 eV, or 8% of a shift of 0.5 eV. In five defects' cells, a cutoff of 600 eV or four k-points moved r²SCAN's shifts by at most 0.01 eV, or 2% of their mean size. Between gases, such shifts were within about 5% of those of PySCF with all electrons, though each metal had only two or three gases. No larger cell was tried, and no second code has repeated a film.", "lab_check": "Against hydroxyls' measured O 1s shifts in eight crystalline hydroxides and oxyhydroxides, r²SCAN's were 14% (0.16 eV) off on average, mostly too small, which passes our bar of 25%. LAK's and HSE06's were 12% off. In amorphous InGaZnO₄, ZnGa₂O₄ and ZnAl₂O₄, seven separations of O 1s from a metal's line, less the same in that metal's own oxide, were 92% (0.23 eV) off in r²SCAN, which misses that bar, though the sources themselves scatter by 0.1 to 0.3 eV. The shifts of metal–metal bonds in GaSe and InSe had the right sign and were 33% too small, but are too few for a test. No shift at a vacancy or a hydride was checked.", "series": "XPS shifts: single H atoms in oxygen vacancies in amorphous In–Ga oxide (In:Ga = 3:1)", "cell": {"name": "cell 3, site 142", "atoms_with_no_defect": "In54 Ga18 O108", "side_Å": 13.35, "film's_density_g/cm³": 6.51}, "charge": "−1", "hydrogen_is": "H on metal", "metals_about_the_vacant_site_in_the_perfect_film": "InGa2", "atoms_within_4_Å_of_the_defect_or_described_below,_by_their_numbers_in_this_cell,_xyz_in_Å": "the vacant site: -0.98 0.61 0.38; H 179: 0.00 0.00 0.00; Ga 56: 0.82 1.26 0.37; Ga 70: -1.61 1.56 1.64; In 19: -2.58 1.03 -0.81; O 168: 0.22 1.71 2.22; O 104: 0.67 -2.34 -0.67; O 178: 1.51 0.66 -1.94; O 139: 2.50 0.46 0.68; In 13: 2.30 -1.05 -0.98; Ga 63: -1.07 -2.27 -1.11; O 80: -1.08 2.14 -1.94; O 98: -1.73 -0.78 -2.05; O 169: 0.74 3.01 -0.16; In 52: -0.22 0.36 -2.97; O 150: -2.40 0.62 3.08; O 110: -3.87 -0.43 0.09; In 49: -3.18 -1.13 1.87; O 92: -1.98 3.35 2.08; O 148: -2.23 -2.61 0.23; O 137: -3.91 2.54 -0.02; Ga 61: -0.22 3.86 -1.64", "about_this_form": ["In r²SCAN this form's highest filled level lies over the conduction edge or within 0.3 eV of it, so in a larger cell the band may take its electrons.", "Its H is bonded as at charge +1, and metals nearby trap the two further electrons. Except in Ga-rich films with no In, such forms nearly always lie over their site's form at +1 in HSE06, even with the Fermi level at the conduction edge."], "atoms": [{"line": "O 1s of atom 178", "is": "the most changed O within 4 Å", "neighbours_(and_how_many_O_each_metal_has)": "In at 2.04 Å (5 O), In at 2.11 Å (6 O), In at 2.12 Å (6 O)", "from_the_defect_Å": 2.55, "in_the_perfect_film": "Ga at 1.98 Å (4 O), In at 2.07 Å (5 O), In at 2.17 Å (6 O), In at 2.29 Å (6 O)", "moved_from_there_Å": 0.31, "initial-state_shift_in_r²SCAN_eV": -0.24, "of_which_the_change_from_the_perfect_film_eV": -0.69, "shift_with_the_hole_eV": {"r²SCAN": -0.27, "LAK": -0.3, "HSE06": -0.29}}, {"line": "Ga 2p of atom 56", "is": "the nearest metal to an H on metal", "neighbours": "O at 1.82, 1.88 and 2.00 Å; H at 1.55 Å; nearest metal Ga at 2.76 Å", "from_the_defect_Å": 1.55, "in_the_perfect_film": "O at 1.81, 1.87, 1.88 and 1.98 Å; nearest metal Ga at 2.80 Å", "moved_from_there_Å": 0.3, "s_electrons_gained_in_r²SCAN": 0.07, "initial-state_shift_in_r²SCAN_eV": 0.11, "of_which_the_change_from_the_perfect_film_eV": -0.21, "shift_with_the_hole_eV": {"r²SCAN": -0.09, "LAK": -0.1, "HSE06": -0.17}}, {"line": "Ga 2p of atom 70", "is": "a metal with a share of the trapped electrons", "neighbours": "O at 1.88, 1.90 and 1.93 Å; nearest metal In at 2.69 Å", "from_the_defect_Å": 1.7, "in_the_perfect_film": "O at 1.82, 1.82, 1.83 and 1.84 Å; nearest metal Ga at 2.80 Å", "moved_from_there_Å": 0.37, "s_electrons_gained_in_r²SCAN": 0.13, "initial-state_shift_in_r²SCAN_eV": -0.09, "of_which_the_change_from_the_perfect_film_eV": -0.1, "shift_with_the_hole_eV": {"r²SCAN": -0.73, "LAK": -0.79, "HSE06": -0.81}}], "other_atoms_within_4_Å": {"columns": "the atom (and its neighbours), its distance from the defect in Å, its initial-state shift in r²SCAN, and the change in that from the perfect film, in eV", "rows": ["In 19 (5 O, was 6 O) 2.04 -0.43 0.09", "O 168 (In2Ga2, was In2Ga) 2.46 0.22 0.32", "O 104 (In2Ga) 2.52 -0.11 -0.02", "O 139 (In2Ga2, was InGa2) 2.63 0.43 0.01", "In 13 (6 O) 2.71 -0.02 0.00", "Ga 63 (4 O) 2.75 -0.27 -0.06", "O 80 (In3Ga) 2.77 -0.33 -0.07", "O 98 (In3Ga) 2.80 0.26 -0.16", "O 169 (InGa2) 3.00 -0.23 -0.10", "In 52 (5 O) 3.00 -0.57 -0.22", "O 150 (In3Ga) 3.06 0.42 -0.31", "O 110 (In3) 3.08 -0.79 -0.10", "In 49 (6 O) 3.19 0.27 0.01", "O 92 (In2Ga) 3.37 0.00 -0.09", "O 148 (InGa2) 3.44 -0.38 -0.08", "O 137 (In3) 3.53 -0.71 -0.23", "Ga 61 (5 O) 3.90 -0.25 -0.04"]}, "initial-state_shifts_in_r²SCAN_of_the_cell's_107_O": {"mean_change_from_the_perfect_film_of_the_12_within_4_Å_eV": -0.13, "greatest_eV": {"here": 0.71, "at_the_same_sites_in_the_perfect_film": 0.73}, "number_over_+0.8_eV": {"here": 0, "at_the_same_sites_in_the_perfect_film": 0}}, "rough_addition_to_the_shifts_beside_the_defect_if_it_were_alone,_with_no_background_or_free_carriers,_as_a_point_charge_in_the_film's_calculated_static_permittivity_eV": -0.17, "mean_seconds_for_one_hole_on_16_vCPUs,_with_the_last_two_starting_from_r²SCAN's_orbitals": {"the start in PBEsol": 311, "r²SCAN": 415, "LAK": 545, "HSE06": 2296}, "run_times": ["r²SCAN ground state, with core levels and field gradients, in VASP, 2 runs (180 atoms): 505 to 660 s each on 16 vCPUs (Intel Xeon).", "single points with a core hole in r²SCAN, then LAK, then HSE06, in VASP, 3 runs (180 atoms): 3,096 to 4,200 s each on 16 vCPUs (AMD EPYC, Intel Xeon).", "LAK ground state, with core levels and field gradients, in VASP (180 atoms): 718 s on 16 vCPUs (Intel Xeon).", "HSE06 ground state, with core levels and field gradients, in VASP (180 atoms): 3,527 s on 16 vCPUs (AMD EPYC)."]}